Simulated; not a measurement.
{"formula": "Hf2AsS2", "space_group": "R-3m", "property": "one free layer's structure and bands, and the energy to peel it off the crystal", "method": {"name": "r²SCAN+rVV10", "program": "dft", "known_error": "In our tests its exfoliation energies lay within the wide scatter of measurements for three crystals and 35% under the one measurement for a fourth, and of gapless layers only graphene has been compared, whose work function it put 0.3 eV too low."}, "notes": ["The layer's values leave out spin–orbit coupling.", "The shortest contact between the crystal's layers is S–S.", "The layer was relaxed with about 14 Å of vacuum between its images, keeping its symmetry, and wasn't tested for distortions or unstable vibrations. Its cell is converged to about 0.3% by its stress, with any steps made between relaxations in fixed cells.", "The space group and the ground state are the bulk crystal's, as are the sizes of the errors in the later notes, though their warnings about the method hold for the layer too."], "values": {"exfoliation_energy_meV_per_Å2": 20.3, "exfoliation_energy_meV_per_atom": 48, "layer_band_gap_eV": 0.0, "layer_states_at_fermi_level_per_eV_per_atom": 0.31, "layer_work_function_eV": 5.07, "layer_magnetic_order": "none", "layer_thickness_between_outermost_nuclei_Å": 6.05, "layer_strain_when_freed_percent": 0.0, "layer_spacing_in_the_crystal_Å": 9.01, "shortest_contact_between_layers_Å": 3.65}, "structure": {"free_layer": {"layer_group_in_its_standard_setting": "p-3m1", "cell": {"a": 3.691, "b": 3.691, "gamma": 120.0}, "columns": ["element", "x", "y", "height_Å"], "atoms": [["Hf", 0.6667, 0.3333, -1.635], ["Hf", 0.3333, 0.6667, 1.635], ["As", 0.0, 0.0, 0.0], ["S", 0.3333, 0.6667, -3.023], ["S", 0.6667, 0.3333, 3.023]], "relaxed_in": "r²SCAN+rVV10"}, "bulk_crystal": {"cell": {"a": 3.691, "c": 27.031}, "sites": [["Hf", "6c", 0, 0, 0.3938], ["As", "3a", 0, 0, 0], ["S", "6c", 0, 0, 0.2215]], "relaxed_in": "r²SCAN+rVV10", "starting_structure": "a calculated one from the Alexandria database"}}, "ground_state": {"method": "r²SCAN+rVV10", "program": "dft", "energy_above_hull_meV_per_atom": 54, "magnetic_order": "none"}, "run_times": {"this_property": ["r²SCAN+rVV10 single point, 6 runs (5 atoms): from 11 s (225 k-points, cell with vacuum) to 43 s (1,800 k-points) on 4 vCPUs (AMD EPYC), summing to 2.2 min.", "r²SCAN+rVV10 single point (5 atoms, 1,800 k-points): 26 s on 16 vCPUs (AMD EPYC).", "r²SCAN+rVV10 relaxation in a fixed cell, 2 runs (5 atoms, 225 k-points, cell with vacuum): 6 s (2 steps) and 7 s (4 steps) on 16 vCPUs (AMD EPYC).", "r²SCAN+rVV10 single point with band energies (5 atoms, 225 k-points, bands at 115 k-points, cell with vacuum): 7 s on 16 vCPUs (AMD EPYC).", "Together these used 21 vCPU-minutes."]}}